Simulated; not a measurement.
{"formula": "Sc2ZrCo3", "space_group": "P-3m1", "property": "plasma frequency and Fermi velocity", "method": {"name": "r²SCAN", "program": "The DFT code and BoltzTraP2 26.3.1", "known_error": "In our tests on 28 metals, its plasma frequencies missed the measured ones by 13% in the median and were mostly too high, most of all in the magnets Fe and FeSn, at 1.7 and 2.6 times the measured."}, "notes": ["BoltzTraP2 interpolated the bands from 2234 irreducible k-points. The sums over the Fermi surface are at 300 K, without spin–orbit coupling. The plasma frequency is Drude's, unscreened. All electrons are taken to have one mean free path λ, which isn't calculated. Correlations that make electrons heavier are left out.", "These are the figures of the magnetic order that is given, and can change much with that order.", "The remaining notes are on the crystal's structure and ground state.", "r²SCAN can give a metal moments that are too large, or that the real one lacks, and can choose the wrong order."], "structure": {"cell": {"a": 4.471, "c": 10.955}, "sites": [["Sc", "1a", 0, 0, 0], ["Sc", "1b", 0, 0, 0.5], ["Sc", "2d", "1/3", "2/3", 0.1624], ["Zr", "2d", "1/3", "2/3", 0.6683], ["Co", "2c", 0, 0, 0.252], ["Co", "2d", "1/3", "2/3", 0.4161], ["Co", "2d", "1/3", "2/3", 0.9141]], "relaxed_in": "r²SCAN", "starting_structure": "a calculated one from the Alexandria database"}, "values": {"plasma_frequency_eV": 4.19, "rms_fermi_velocity_1e5_m_per_s": 5.25, "resistivity_times_mean_free_path_1e-16_ohm_m2": 15.2, "lowest_plasma_frequency_eV": 4.01, "highest_plasma_frequency_eV": 4.28, "resistivity_times_mean_free_path_along_best_axis_1e-16_ohm_m2": 14.6, "resistivity_times_mean_free_path_along_worst_axis_1e-16_ohm_m2": 16.8, "spin_polarisation_of_current_percent": 47}, "ground_state": {"method": "r²SCAN", "program": "dft", "energy_above_hull_meV_per_atom": 0, "magnetic_order": "ferromagnetic"}, "notes_on_the_results": {"notes": ["The plasma frequency is 4.28 eV in the ab plane and 4.01 along c, with a root mean square of 4.19.", "The resistivity times λ is 14.6 × 10⁻¹⁶ Ω m² in the ab plane and 16.8 along c, with a harmonic mean of 15.2.", "The mean plasma frequency is 3.60 eV for the majority spin and 2.15 eV for the minority spin, which add in squares. In these sums the two spins have 0.28 and 0.10 states per eV and atom, with root-mean-square velocities of 5.24 and 5.27 × 10⁵ m/s. With one relaxation time, the current's spin polarisation is 47%, in favour of the majority spin."]}, "run_times": {"this_property": ["r²SCAN single point with band energies, 14 runs (12 atoms, 605 k-points, spin-polarised): from 13 s (bands at 60 k-points) to 32 s (bands at 320 k-points) on 16 vCPUs (AMD EPYC), summing to 5.4 min.", "BoltzTraP2, band interpolation and Boltzmann transport, 5 runs (12 atoms): from 4 s (11 bands, 60 irreducible k-points) to 34 s (11 bands, 2,234 irreducible k-points) on 4 vCPUs (AMD EPYC), summing to 60 s.", "Together these used 91 vCPU-minutes."]}}